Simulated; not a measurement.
{"formula": "CaAtBr", "space_group": "C2/m", "property": "refractive index and optical absorption", "method": {"name": "r²SCAN with spin–orbit coupling, by independent particles, with the shift that would give HSE06's gap without the coupling, and without excitons, local fields or phonons", "program": "dft", "known_error": "In our tests it missed 15 measured gaps of compounds of Tl, Pb or Bi by 0.4 eV on average, mostly too low, and eight refractive indices were 4% too high."}, "notes": ["Each transition is smeared by 0.1 eV, which limits how well an onset is placed.", "Local fields would lower the index and the absorption most for light polarised perpendicular to its layers. In our tests on four layered semiconductors, that index less the one within the layers was 0.2 to 0.6 too high, so a large birefringence may be half the real one, and a small one many times too small or of the wrong sign.", "The onsets rest on HSE06's gap, which is too narrow in such halides, and leave out excitons, which lower a real edge and so take back part of that error. In our tests on five, that gap lay from 1.5 eV under the measured edge of absorption to 0.3 above it.", "The remaining notes are on the crystal's structure and ground state.", "Nearly all the compounds of At from which the hull is built are copies of like elements' compounds, so a missing competing phase is likelier than usual.", "Spin–orbit coupling, left out unless a result names it, is strong in At. In our r²SCAN tests it raised four astatides' formation energies by 0.2 eV per At atom, lowered KAtF₄'s by as much, and narrowed the astatides' gaps by up to 0.9 eV.", "The gap in r²SCAN+rVV10 is typically 20 to 30% too narrow, by our tests.", "With spin–orbit coupling a gap in r²SCAN+rVV10 is usually too narrow, so it needn't be nearer the real one than the gap without."], "values": {"refractive_index_at_long_wavelengths": 1.96, "electronic_permittivity": 3.83, "refractive_index_at_589_nm": 2.03, "refractive_index_at_589_nm_by_polarisation": {"along a": 2.01, "perpendicular to the ab plane": 2.03, "along b": 2.05}, "birefringence_at_long_wavelengths": 0.032, "birefringence_at_589_nm": 0.041, "abbe_number": 19, "onset_of_direct_absorption_at_1_per_μm_eV": 3.92, "onset_above_band_gap_eV": 0.25, "onset_of_direct_absorption_at_10_per_μm_eV": 4.35, "direct_absorption_at_589_nm_per_μm": 0, "efficiency_of_an_ideal_solar_cell_0.5_μm_thick_by_direct_absorption_percent": 0.1}, "structure": {"cell": {"a": 15.045, "b": 4.413, "c": 7.531, "beta": 114.28}, "sites": [["Ca", "4i", 0.2497, 0, 0.2583], ["At", "4i", 0.1089, 0, 0.8018], ["Br", "4i", 0.3589, 0, 0.677]], "relaxed_in": "r²SCAN+rVV10", "starting_structure": "a guess, made by putting other elements into another crystal's structure, with its cell estimated from like compounds, by learned potentials and a fit to DFT's volumes"}, "ground_state": {"method": "r²SCAN+rVV10", "program": "dft", "energy_above_hull_meV_per_atom": 7, "magnetic_order": "none"}, "notes_on_the_results": {"notes": ["Every transition is moved up by 0.42 eV, which without the coupling would make the least direct gap 4.44 eV, as in HSE06. The coupling narrows r²SCAN's least direct gap by 0.60 eV, to 3.42 eV, which the shift makes 3.84 eV. It narrows r²SCAN's band gap by 0.77 eV, and the same change turns the 4.44 eV in HSE06 into 3.67 eV.", "Some polarisation reaches 1 per μm at 3.86 eV, and at 4.18 eV all of them do, a spread of 0.32 eV. The first polarisation lies along b and the last at 20° from c, 90° apart.", "Up to 11 eV, the mean ε₂, smoothed by 0.1 eV, has a peak of 5.4 at 6.8 eV.", "Without the coupling, by the same functional and shift, absorption would reach 1 per μm at 4.66 eV, which is 0.22 eV above its band gap of 4.44 eV; the spread between polarisations would be 0.36 eV; the index at 589 nm would be 1.99; the Abbe number would be 22.6; a film's efficiency would be 0.0%."]}, "run_times": {"this_property": ["r²SCAN single point, 2 runs (6 atoms): 11 s (45 k-points) and 30 s (200 k-points) on 4 vCPUs (Intel Xeon).", "r²SCAN single point with band energies, 2 runs (6 atoms, 45 k-points): 13 s (bands at 18 k-points) and 27 s (bands at 91 k-points) on 4 vCPUs (Intel Xeon).", "HSE06 single point with band energies (6 atoms, 36 k-points, bands at 3 k-points): 35 s on 16 vCPUs (Intel Xeon).", "r²SCAN+SOC single point with band energies (6 atoms, 45 k-points, with a search for the band edges over many further k-points): 2.4 min on 16 vCPUs (Intel Xeon).", "r²SCAN+SOC single point with independent-particle optics (6 atoms, 72 k-points, 1,944-point k-mesh for the optics, 98 empty bands): 52 min on 16 vCPUs (Intel Xeon).", "r²SCAN single point with independent-particle optics (6 atoms, 72 k-points, 1,944-point k-mesh for the optics, 49 empty bands): 3.1 min on 16 vCPUs (Intel Xeon).", "r²SCAN single point with independent-particle optics (6 atoms, 80 k-points, 49 empty bands, k·p interpolation between the k-points): 13 min on 4 vCPUs (Intel Xeon).", "Together these used 16 vCPU-hours."]}}